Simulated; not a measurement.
{"formula": "SrGaGe2", "space_group": "P-3m1", "property": "orbital make-up of the electronic states", "method": {"name": "r²SCAN, with Löwdin's projections of the states", "program": "our DFT code", "known_error": "In our tests on 61 crystals, our DFT code and VASP agreed within 0.05 eV on a centre and 1 point on a share nine times in ten, but another choice of orbitals often changes a share by 10 to 60% of itself, and typically moves a centre by 0.1 eV, or by 0.3 for an early metal's d and 0.7 for a metal's p."}, "notes": ["Our DFT code projects the states on free atoms' orbitals, made orthogonal by Löwdin's method, and our own script averages over energy, so counts and shares are approximate.", "A shell's centre is the mean energy of the middle 80% of its filled states, over all its element's atoms, and its marks are the means around their 10% and 90% points. Its count includes its share of the bonds, so a formally empty shell has one too.", "Energies are from the Fermi level, and states are counted down to −17 eV. A shell may have gaps between its marks, so its centre is a mean and needn't be a level. Weight in a distant band can pull a mark far out, and the centre too.", "Densities of states are of both spins, and are converged to about 5%, except beside narrow peaks and in dips. Those at the Fermi level are averaged over about 0.1 eV, so beside a steep edge they take in its tail.", "The rest of the states lies in shells that aren't named, such as most elements' outer s, or in no orbital, as between the atoms. Most metals' empty p shells aren't projected on, so their neighbours' counts and shares take in part of that weight.", "The empty d shell of Sr is projected on for the shares, and not for the counts.", "The d shell of Sr is wide enough to take in part of the neighbours' states, so its weight at the Fermi level can be too high."], "structure": {"cell": {"a": 4.208, "c": 12.541}, "sites": [["Sr", "2c", 0, 0, 0.2028], ["Ga", "2d", "1/3", "2/3", 0.42], ["Ge", "2d", "1/3", "2/3", 0.0389], ["Ge", "2d", "1/3", "2/3", 0.6345]], "relaxed_in": "r²SCAN", "starting_structure": "a calculated one, made by putting other elements into a structure from the Materials Project or the Crystallography Open Database and relaxing it with the learned potential PET-OMat"}, "values": {"filled_shells": {"Ga 4s": {"electrons_per_atom": 1.1, "centre_eV": -7.09, "lower_mark_eV": -11.0, "upper_mark_eV": -3.6}, "Ga 4p": {"electrons_per_atom": 1.9, "centre_eV": -4.48, "lower_mark_eV": -9.9, "upper_mark_eV": -1.4}, "Ge 4s": {"electrons_per_atom": 1.4, "centre_eV": -8.75, "lower_mark_eV": -11.2, "upper_mark_eV": -4.3}, "Ge 4p": {"electrons_per_atom": 3.2, "centre_eV": -2.98, "lower_mark_eV": -7.1, "upper_mark_eV": -1.0}}, "states_at_the_fermi_level_per_eV_per_atom": 0.13, "mean_states_per_eV_per_atom_in_ranges_from_the_fermi_level": {"−1.5 to 0 eV": 0.31, "−0.3 to 0 eV": 0.1, "0 to 0.3 eV": 0.13, "0 to 1.5 eV": 0.33}, "shares_at_the_fermi_level_percent": {"Ge 4p": 44, "Sr 4d": 19, "Ga 4s": 12, "Ga 4p": 11, "Ge 4s": 8, "the rest": 5}, "states_at_the_fermi_level_per_eV_per_atom_of_its_element": {"Sr 4d": 0.099, "Ga 4s": 0.064, "Ga 4p": 0.059, "Ge 4s": 0.021, "Ge 4p": 0.11}}, "ground_state": {"method": "r²SCAN", "program": "our DFT code", "energy_above_hull_meV_per_atom": 30, "magnetic_order": "none"}, "notes_on_the_results": {"notes": ["Within 1.5 eV of the Fermi level the density of states, per eV and atom and averaged over about 0.1 eV, is highest (0.62) at −1.40 eV. Within 1.5 eV of the Fermi level it is lowest (0.095) at −0.15 eV."]}, "run_times": {"this_property": ["Our DFT code, r²SCAN single point with density of states, 2 runs (8 atoms, 300 k-points, 1,944-point k-mesh for the density of states): 19 to 37 s each on 16 vCPUs.", "Of these, the runs added for the analysis of the shells used 9.9 vCPU-minutes.", "Of these, the runs added for the analysis of the Fermi level used 5.1 vCPU-minutes."]}}